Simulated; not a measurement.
{"formula": "BaLa2In2S7", "space_group": "Pbam", "property": "relaxed structure and ground state", "method": {"name": "r²SCAN0", "program": "dft", "in_general": "The crystal is relaxed with density functional theory in a plane-wave PAW code, using r²SCAN0, a hybrid of r²SCAN with a quarter of exact exchange, with spin. DFT starts from a learned potential's guess (PET-MAD or PET-OMat) where that lies near the starting structure, and from the starting structure too where the guess goes far. A few collinear magnetic orders are tried wherever a moment survives, and the relaxation keeps the starting symmetry unless such an order lowers it. All this is at 0 K, for perfectly ordered crystals, without zero-point energy, spin–orbit coupling, a Hubbard U or long-range dispersion forces. Here r²SCAN relaxes each crystal first and searches its magnetic orders. r²SCAN0 then relaxes it again on a coarser k-mesh, and its energy is corrected to the usual mesh by the change that r²SCAN shows between the two. In HSE06, where we tested it, that leaves an error of about 2 meV per atom in an insulator, and up to 20 in a metal. Where both functionals give a crystal no moments and a gap of over 0.15 eV, and r²SCAN shows that the coarser mesh displaces its structure, that is corrected in the same way.", "caveats": ["r²SCAN0 is meant for wide gaps. In our tests, those that it put under 5 eV were 0.8 eV too wide on average."]}, "values": {"volume_Å3_per_atom": 24.71, "density_g_per_cm3": 4.87, "formation_energy_eV_per_atom": -1.945, "band_gap_eV": 3.22, "least_direct_gap_eV": 3.22, "magnetic_order": "none"}, "structure": {"cell": {"a": 11.662, "b": 12.48, "c": 4.074}, "sites": [["Ba", "2a", 0, 0, 0], ["La", "4g", 0.119, 0.3557, 0], ["In", "4h", 0.2104, 0.6218, 0.5], ["S", "2d", 0, 0.5, 0.5], ["S", "4g", 0.1414, 0.7128, 0], ["S", "4h", 0.0858, 0.1945, 0.5], ["S", "4h", 0.2141, 0.9382, 0.5]], "relaxed_in": "r²SCAN0", "starting_structure": "a calculated one from the Open Quantum Materials Database", "before_relaxation": {"space_group": "Pbam", "cell": {"a": 11.69, "b": 12.489, "c": 4.09}, "sites": [["Ba", "2a", 0, 0, 0], ["La", "4g", 0.1188, 0.3562, 0], ["In", "4h", 0.2098, 0.622, 0.5], ["S", "2d", 0, 0.5, 0.5], ["S", "4g", 0.1402, 0.7166, 0], ["S", "4h", 0.0841, 0.1959, 0.5], ["S", "4h", 0.2139, 0.9366, 0.5]]}}, "notes_on_the_results": {"notes": ["Relaxed BaLa₂In₂S₇: space group Pbam, 24 atoms in the primitive cell, 24.71 Å³ per atom, 4.87 g/cm³", "Neighbours: Ba has 10 S (4 at 3.31, 4 at 3.32 and 2 at 3.95 Å). La has 8 S at 2.89 to 3.31 Å. In has 5 S (4 at 2.45 to 2.54 and 1 at 2.89 Å). S1 has 2 In at 2.89 Å and 4 La at 3.05 Å. S2 has 2 In at 2.47 Å (111° apart), 2 La at 3.15 and 3.31 Å and 1 Ba at 3.95 Å. S3 and S4 have 1 In at 2.45 to 2.54 Å, 2 La at 2.89 to 3.00 Å and 2 Ba at 3.31 to 3.32 Å.", "Formation energy: −1.945 eV per atom, from bcc Ba (space group Im-3m), double hcp La (space group P6_3/mmc), tetragonal In (space group I4/mmm) and orthorhombic S₈ (space group Fddd).", "Magnetism: no moments.", "r²SCAN had relaxed the crystal to 24.89 Å³ per atom.", "Band gap (r²SCAN0): 3.22 eV, direct, at Γ. On this structure r²SCAN's gap is 1.83 eV, and direct. r²SCAN0 is meant for wide gaps. In our tests, those that it put under 5 eV were 0.8 eV too wide on average."]}, "run_times": {"this_calculation": ["The learned potential PET-MAD, first guess at the structure, which DFT may not use (24 atoms): 12 s on 4 vCPUs (AMD EPYC).", "r²SCAN single point, 2 runs (24 atoms): 14 s (12 k-points) and 41 s (20 k-points, spin-polarised) on 4 vCPUs (Intel Xeon).", "r²SCAN single point, 2 runs (24 atoms, 84 k-points): 9 to 14 s each on 16 vCPUs.", "r²SCAN relaxation (24 atoms, 20 k-points, 6 steps): 14 s on 16 vCPUs (Intel Xeon).", "r²SCAN0 relaxation (24 atoms, 12 k-points, 6 steps): 1.8 min on 16 vCPUs (Intel Xeon).", "r²SCAN single point with band energies (24 atoms, 20 k-points, bands at 54 k-points): 22 s on 16 vCPUs (AMD EPYC).", "r²SCAN single point with band energies (24 atoms, 20 k-points, bands at 4 k-points): 29 s on 4 vCPUs (Intel Xeon).", "r²SCAN0 single point with band energies (24 atoms, 24 k-points, bands at 1 k-point): 33 s on 32 vCPUs (AMD EPYC).", "Together these used 68 vCPU-minutes."]}}